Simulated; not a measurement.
{"formula": "ZrNCl", "space_group": "R-3m", "property": "refractive index and optical absorption", "method": {"name": "r²SCAN+rVV10 by independent particles, moved to HSE06's gap, without excitons, local fields, phonons or spin–orbit coupling", "program": "dft", "known_error": "In our tests on 54 crystals with direct gaps over 1.2 eV, it missed the refractive index measured below the gap by 3% on average, while Abbe numbers were about a quarter too high, and absorption near the edge was often only half the measured."}, "notes": ["Local fields would lower the index and the absorption most for light polarised perpendicular to its layers. In our tests on four layered semiconductors, that index less the one within the layers was 0.2 to 0.6 too high, so a large birefringence may be half the real one, and a small one many times too small or of the wrong sign.", "The onsets share the error of HSE06's gap. In our tests on 150 semiconductors to which it gave 1 to 4 eV, HSE06 missed the measured gap by 0.3 eV on average, and was up to about 1 eV too narrow in ionic ones.", "Coordinates of k are in the reciprocal axes of the conventional cell.", "The remaining notes are on the crystal's structure and ground state.", "The gap in r²SCAN+rVV10 is typically 20 to 30% too narrow, by our tests."], "caution": "The crystal's structure or ground state is in some doubt; see the notes after the results.", "values": {"refractive_index_at_long_wavelengths": 2.31, "electronic_permittivity": 5.33, "refractive_index_at_589_nm": 2.39, "refractive_index_at_589_nm_by_polarisation": {"across c": 2.44, "along c": 2.3}, "birefringence_at_long_wavelengths": 0.117, "birefringence_at_589_nm": 0.143, "abbe_number": 21, "onset_of_direct_absorption_at_1_per_μm_eV": 3.82, "onset_above_band_gap_eV": 1.09, "onset_of_direct_absorption_at_10_per_μm_eV": 4.04, "direct_absorption_at_589_nm_per_μm": 0, "efficiency_of_an_ideal_solar_cell_0.5_μm_thick_by_direct_absorption_percent": 0.7}, "measured": ["Measured: electronic permittivity 5 (in the basal plane, optical reflectivity)."], "structure": {"cell": {"a": 3.605, "c": 27.67}, "sites": [["Zr", "6c", 0, 0, 0.1193], ["N", "6c", 0, 0, 0.1976], ["Cl", "6c", 0, 0, 0.3876]], "relaxed_in": "r²SCAN+rVV10", "starting_structure": "a measured one from the Crystallography Open Database"}, "ground_state": {"method": "r²SCAN+rVV10", "program": "dft", "energy_above_hull_meV_per_atom": 0, "magnetic_order": "none"}, "notes_on_the_results": {"notes": ["Every transition is moved up by 0.74 eV, which makes the least direct gap 3.18 eV, as in HSE06. The band gap in HSE06 is 2.73 eV, and without phonons nothing is absorbed between the two.", "The transition across r²SCAN+rVV10's least direct gap, at a point near k = (0.33, 0.33, 0), is weak: its Kane energy 2|p|²/m is 0.03 eV, as a mean over polarisations (0.00 across c and 0.09 along c). The first transition at that point whose mean Kane energy is 1 eV or more lies 1.90 eV higher.", "Direct absorption that is under 1 per μm, but can still matter in a thick piece, begins at the least direct gap of 3.18 eV.", "Some polarisation reaches 1 per μm at 3.56 eV, and at 3.82 eV all of them do, a spread of 0.25 eV. By axis, it is first reached at 3.82 eV across c and 3.56 eV along c.", "Up to 10 eV, the mean ε₂, smoothed, has peaks of 7.0 at 5.7 eV, 7.8 at 7.3 eV and 8.7 at 7.9 eV.", "Sunlight (AM1.5G) offers 3.7 mA/cm² above the band gap of 2.73 eV, of which a film 500 nm thick on a mirror, with no reflection at its front, absorbs 0.3 by direct transitions. With only the radiative loss of a perfect absorber with that gap, a film's efficiency would be 0.7%. With so indirect a gap a real film also absorbs with a phonon's help, as silicon does, and could be far more efficient.", "The remaining notes are on the crystal's structure and ground state.", "Learned potentials relaxed some other structures of this formula and put them higher, and DFT didn't calculate them, so one may still be lower."]}, "run_times": {"this_property": ["HSE06 single point with band energies (6 atoms, 100 k-points, bands at 2 k-points): 14 s on 16 vCPUs (Intel Xeon).", "r²SCAN+rVV10 single point with independent-particle optics, 2 runs (6 atoms, 169 k-points): 8 s (1 k-point for the optics, 20 empty bands) and 1.8 min (32 empty bands) on 4 vCPUs (AMD EPYC).", "Together these used 11 vCPU-minutes."]}}